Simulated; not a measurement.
{"formula": "Mg4Sc3Si8O24", "space_group": "P2", "property": "plasma frequency and Fermi velocity", "method": {"name": "r²SCAN", "program": "The DFT code and BoltzTraP2 26.3.1", "known_error": "In our tests on 28 metals, its plasma frequencies missed the measured ones by 13% in the median and were mostly too high, most of all in the magnets Fe and FeSn, at 1.7 and 2.6 times the measured."}, "notes": ["BoltzTraP2 interpolated the bands from 368 irreducible k-points. The sums over the Fermi surface are at 300 K, without spin–orbit coupling. The plasma frequency is Drude's, unscreened. All electrons are taken to have one mean free path λ, which isn't calculated. Correlations that make electrons heavier are left out.", "These are the figures of the magnetic order that is given, and can change much with that order.", "The remaining notes are on the crystal's structure and ground state.", "Without a U, r²SCAN can turn an insulating oxide or halide with moments into a metal.", "r²SCAN can give a metal moments that are too large, or that the real one lacks, and can choose the wrong order."], "caution": "Some of these results are doubtful; see the notes after them.", "values": {"plasma_frequency_eV": 0.53, "rms_fermi_velocity_1e5_m_per_s": 0.67, "resistivity_times_mean_free_path_1e-16_ohm_m2": 199, "lowest_plasma_frequency_eV": 0.18, "highest_plasma_frequency_eV": 0.87, "resistivity_times_mean_free_path_along_best_axis_1e-16_ohm_m2": 89.1, "resistivity_times_mean_free_path_along_worst_axis_1e-16_ohm_m2": 624, "spin_polarisation_of_current_percent": -75}, "structure": {"cell": {"a": 5.381, "b": 8.882, "c": 9.347, "beta": 90.52}, "sites": [["Mg", "1a", 0, 0, 0], ["Mg", "1a", 0, 0.3635, 0], ["Mg", "1b", 0, 0.876, 0.5], ["Mg", "1c", 0.5, 0.8363, 0], ["Sc", "1b", 0, 0.4865, 0.5], ["Sc", "1c", 0.5, 0.1947, 0], ["Sc", "1d", 0.5, 0.6894, 0.5], ["Si", "2e", 0.1668, 0.1893, 0.7094], ["Si", "2e", 0.1773, 0.6949, 0.7968], ["Si", "2e", 0.3173, 0.518, 0.204], ["Si", "2e", 0.3332, 0.0117, 0.2946], ["O", "2e", 0.0473, 0.5862, 0.1445], ["O", "2e", 0.0653, 0.0828, 0.3505], ["O", "2e", 0.1473, 0.3551, 0.6489], ["O", "2e", 0.154, 0.1881, 0.8845], ["O", "2e", 0.1622, 0.7015, 0.623], ["O", "2e", 0.1829, 0.8509, 0.8804], ["O", "2e", 0.3195, 0.5235, 0.375], ["O", "2e", 0.3184, 0.362, 0.1176], ["O", "2e", 0.3182, 0.8543, 0.379], ["O", "2e", 0.3287, 0.0024, 0.1202], ["O", "2e", 0.4206, 0.105, 0.6572], ["O", "2e", 0.4523, 0.6268, 0.8506]], "relaxed_in": "r²SCAN", "starting_structure": "a calculated one from the Alexandria database"}, "ground_state": {"method": "r²SCAN", "program": "dft", "energy_above_hull_meV_per_atom": 79, "magnetic_order": "ferrimagnetic", "kind_of_order_is_decided_in_this_method": false}, "notes_on_the_results": {"notes": ["The plasma frequency is 0.87 eV along a, 0.23 along b and 0.18 along c, with a root mean square of 0.53.", "The resistivity times λ is 89.1 × 10⁻¹⁶ Ω m² along a, 446 along b and 624 along c, with a harmonic mean of 199.", "The mean plasma frequency is 0.19 eV for the majority spin and 0.50 eV for the minority spin, which add in squares. In these sums the two spins have 0.23 and 0.04 states per eV and atom, with root-mean-square velocities of 0.26 and 1.55 × 10⁵ m/s. With one relaxation time, the current's spin polarisation is 75%, in favour of the minority spin.", "A plasma frequency under 0.2 eV may be mostly the k-mesh's noise.", "The remaining notes are on the crystal's structure and ground state.", "The magnetic order is undecided, since the lowest states are too close to rank with confidence.", "The ground state's Fermi level lies about 0.2 eV above a gap of about 5.5 eV, with 1 electron between them for every 39 atoms. A functional without exact exchange, or a high symmetry, can spread out a carrier that the real crystal traps."]}, "run_times": {"this_property": ["r²SCAN single point with band energies, 5 runs (39 atoms, 192 k-points, spin-polarised): from 2.4 min (bands at 55 k-points) to 6.7 min (bands at 320 k-points) on 16 vCPUs (AMD EPYC), summing to 23 min.", "BoltzTraP2, band interpolation and Boltzmann transport, 3 runs (39 atoms, 6 bands): from 3 s (55 irreducible k-points) to 4 s (368 irreducible k-points) on 4 vCPUs (AMD EPYC), summing to 10 s.", "Together these used 6.2 vCPU-hours."]}}